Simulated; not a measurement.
{"formula": "BaZn2O3", "space_group": "Immm", "property": "point defect", "of": {"defect": "Fe on Zn's site"}, "method": {"name": "r²SCAN supercell at one k-point, searched from several starting structures in PBEsol, corrected for its size, and set against HSE06's band edges", "program": "VASP 6.6.1, with our DFT code for the band edges and the permittivity, and pydefect 0.10.1 for the correction", "known_error": "Twenty-nine levels of Ti to Cu, nearly all in tetrahedral semiconductors, were 0.2 eV from measured ones on average, but both in gaps of over 3.5 eV were 0.8 too high; formation energies were 0.5 eV off for Schottky and Frenkel pairs, nearly all in halides, and a like calculation of neutral oxygen vacancies was 0.8 eV off."}, "notes": ["Charges from +2 to −2 were calculated, in a supercell of 54 atoms whose images lie 9.9 Å apart. There, at one mean-value k-point, away from Γ, VASP relaxed 27 defect structures with PBEsol, and then, with r²SCAN, the best at each charge that the defect held. A relaxation stops, often at its first step in the second functional, once it is predicted to gain under 4 meV more in the first or 8 meV in the second, and that gain is counted. One that runs out of steps may have up to 50 meV left. The size correction (after Kumagai and Oba) uses a static permittivity of 16 to 39 by axis.", "Where Fe has a partly filled d or f shell, its levels are less sure, since r²SCAN misplaces such a shell.", "An electron that might trap itself beside it wasn't sought. Only the nearest neighbours are listed, so longer bonds may be left out. HSE06 often makes so wide a gap too narrow, by a few tenths of an eV or, in the widest, by over 2 eV, so levels may lie further from one edge or both than is given, and one just inside the true gap may be missed. The edges' error also passes into the formation energies of charged states, and of those with a shallow or localised carrier.", "The remaining notes are on the crystal's structure and ground state.", "The gap of an oxide of Zn, Cd, In or tetravalent Sn in r²SCAN is often half the real one."], "caution": "Some of these results are doubtful; see the notes after them.", "structure": {"cell": {"a": 3.531, "b": 4.31, "c": 10.47}, "sites": [["Ba", "2a", 0, 0, 0], ["Zn", "4i", 0, 0, 0.3111], ["O", "2c", 0.5, 0.5, 0], ["O", "4j", 0.5, 0, 0.2146]], "relaxed_in": "r²SCAN", "starting_structure": "a calculated one from the Alexandria database"}, "values": {"host_band_gap_eV": 3.15, "stable_charges": [2, 1, 0], "transition_levels": [{"charges": "+2/+1", "above_valence_band_eV": 0.87, "below_conduction_band_eV": 2.28}, {"charges": "+1/0", "above_valence_band_eV": 2.52, "below_conduction_band_eV": 0.63}], "formation_energy_with_fermi_level_at_valence_band_top_eV": {"+2": -2.74, "+1": -1.87, "0": 0.66}, "formation_energy_with_fermi_level_in_mid_gap_eV": -0.29, "growth_for_these_energies": {"favours_the_defect": "most", "chemical_potentials_from_elements_at_0_K_eV": {"Fe": 0.0, "Zn": -0.1}, "in_equilibrium_with": ["the phases into which the crystal would decompose, in its place", "elemental Fe", "solid ZnO from the Materials Project", "solid BaZnO₂ from the Materials Project", "solid Ba₂Fe₂O₅ from our own calculations"]}, "unpaired_electrons": {"+2": 4, "+1": 5, "0": 4}, "capture_of_a_carrier": {"charge_before": 2, "captures": "electron", "zero_phonon_line_eV": 2.28, "relaxation_energy_eV": 1.03, "mean_phonon_energy_meV": 69, "huang_rhys_factor": 15.0, "classical_barrier_to_nonradiative_capture_eV": 0.38, "emission_peak_if_radiative_eV": 1.25, "emission_width_at_300_K_eV": 0.67}}, "ground_state": {"method": "r²SCAN", "program": "our DFT code", "energy_above_hull_meV_per_atom": 23, "magnetic_order": "none"}, "notes_on_the_results": {"notes": ["Aligned by the mean electrostatic potential, HSE06's valence-band top lies 0.84 eV below r²SCAN's, and its conduction-band bottom 0.24 eV above r²SCAN's, whose gap is 2.07 eV with the supercell's settings. Unless it is said below, a deep level stays put while those edges move, so its depth changes by that edge's shift.", "At a charge of 0, with four unpaired electrons and 91% of the atoms' spin on one Fe, it has 5 O at 1.91 to 2.19 Å, where Zn had 5 O at 1.98 to 2.17 Å. At a charge of +1, with five unpaired electrons and 83% of the atoms' spin on one Fe, it has 5 O at 1.90 to 2.06 Å, where Zn had 5 O at 1.98 to 2.17 Å. At a charge of +2, with four unpaired electrons and 86% of the atoms' spin on one Fe, it has 5 O at 1.86 to 1.91 Å, where Zn had 5 O at 1.98 to 2.17 Å.", "These energies put the crystal 23 meV per atom above its competing phases of other formulas, which is within the functional's error, so it is taken as level with them, which narrows the chemical potentials' range or fixes them.", "At a charge of +2 the defect can capture an electron from the conduction-band bottom, which frees 2.28 eV. The atoms then move, by 2.0 amu^½ Å in mass-weighted distance, and give 1.03 eV to phonons, so the emission peaks at 1.25 eV. Of that relaxation, 0.36 eV is the correction for the cell's size, mostly for the ions' polarisation beyond it. The motion and its forces are only those within the cell. By the forces that set off that motion, the phonons' mean energy is 69 meV, and so the Huang–Rhys factor is 15. That makes the band 0.63 eV wide at half its height in the cold, and 0.67 eV at 300 K. The two states' parabolas cross 0.38 eV up, which is the classical barrier to capture without light. Any error in HSE06's gap passes into these energies. Stiff modes rule the phonons' mean energy, so the Huang–Rhys factor is a lower bound. This isn't the light of a transition within Fe's own d or f shells, which wasn't calculated. In our tests in GaN, this method's emission peaks were 0.15 to 0.9 eV too low.", "With the Fermi level at the valence-band top, the formation energy is 5.57 eV at a charge of −1. By these runs that charge is never stable, and in a larger cell the defect may not keep it.", "O₂ is taken as no richer than at 1000 K and 1 bar, and all else is at 0 K. With the Fermi level less than 1.87 eV above the valence-band top its energy is below zero, so it would form until it had pushed the Fermi level back."]}, "run_times": {"this_property": ["Our DFT code, r²SCAN single point (6 atoms, 128 k-points): 3 s on 4 vCPUs (AMD EPYC 9R14).", "Our DFT code, HSE06 single point (6 atoms, 128 k-points): 16 s on 16 vCPUs (AMD EPYC).", "Our DFT code, r²SCAN single point with band energies (6 atoms, 243 k-points, bands at 4 k-points): 7 s on 4 vCPUs (Intel Xeon).", "Our DFT code, r²SCAN DFPT Γ-point phonons, permittivity and Born charges with their ground state (6 atoms, 200 k-points, further k-points of its own for the field's response): 15 s on 16 vCPUs (AMD EPYC).", "pydefect, finite-size charge corrections, 30 runs: 2 to 3 s each on 4 vCPUs (AMD EPYC), summing to 68 s.", "Its runs, timed or not, include those on the perfect crystal, and any on an element, but not those behind its hull of competing phases."]}}